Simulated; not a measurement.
{"series": "Cd on Si's site in different crystals, at a charge of −2, as a scatterer of heat", "what_changes": "the host, in order of its own conductivity", "about": "These values are gathered from the members' own records, and the series may have further members that aren't given here. A pair of members is compared in the methods that have both. The methods disagree on it if two put it in opposite orders, each by more than any stated margin, and it's otherwise too close to tell if one is within that margin. Signs are counted likewise. A percentage is null where the mean size is within the margin. Agreement between methods doesn't show that they're right.", "quantities": [{"quantity": "the thermal resistivity that 1e20 defects per cm³ add at 300 K, in m K/kW", "methods_and_checks": ["Each value is from VASP's force constants in that method, our T-matrix for one defect, and phono3py's Boltzmann equation, with our own sum over the three lowest branches. HSE06 and PBEsol take part of their force constants from r²SCAN, so the three aren't independent. Scattering by free carriers is left out, and for dopants that give them the measured added resistivity is typically four times r²SCAN's. For other impurities r²SCAN's is typically off by a factor of 1.6, either way. Both missed our pass mark of 1.5. Defects nearly always lower the conductivity, so the tally of signs says little here."], "members": [{"member": "ordered SiGe", "r²SCAN": 15.7, "HSE06": 14.6, "PBEsol": 16.5}, {"member": "β-Si3N4", "note": "Our conductivity of pure β-Si3N4 is 1.5 to 2 times the measured one.", "r²SCAN": 11.8, "HSE06": 11.6, "PBEsol": 13.7}, {"member": "4H-SiC", "note": "It's at 2b (0.3333, 0.6667, 0.25).", "r²SCAN": 4.18, "HSE06": 4.12, "PBEsol": 4.48}, {"member": "3C-SiC", "r²SCAN": 3.35, "HSE06": 3.33, "PBEsol": 3.65}], "agreement": {"all methods": {"on_each_member's_sign": {"agree": 4, "disagree": 0}, "on_each_pair's_order": {"agree": 6, "disagree": 0}}, "HSE06 against r²SCAN": {"on_each_member's_sign": {"agree": 4, "disagree": 0}, "on_each_pair's_order": {"agree": 6, "disagree": 0}, "mean_difference": -0.345, "mean_absolute_difference_as_percent_of_the_mean_size": 3.9, "mean_absolute_difference_in_changes_between_members_as_percent_of_their_mean_size": 7.6}, "PBEsol against r²SCAN": {"on_each_member's_sign": {"agree": 4, "disagree": 0}, "on_each_pair's_order": {"agree": 6, "disagree": 0}, "mean_difference": 0.825, "mean_absolute_difference_as_percent_of_the_mean_size": 9.4, "mean_absolute_difference_in_changes_between_members_as_percent_of_their_mean_size": 11.9}}}, {"quantity": "the fall in the conductivity, as a mean over directions, at 300 K with 1e20 defects per cm³, in per cent", "methods_and_checks": ["Each value is from VASP's force constants in that method, our T-matrix for one defect, and phono3py's Boltzmann equation, with our own sum over the three lowest branches. HSE06 and PBEsol take part of their force constants from r²SCAN, so the three aren't independent. Scattering by free carriers is left out, and for dopants that give them the measured added resistivity is typically four times r²SCAN's. For other impurities r²SCAN's is typically off by a factor of 1.6, either way. Both missed our pass mark of 1.5. Defects nearly always lower the conductivity, so the tally of signs says little here."], "members": [{"member": "ordered SiGe", "r²SCAN": 66.8, "HSE06": 66.1, "PBEsol": 63.8}, {"member": "β-Si3N4", "note": "Our conductivity of pure β-Si3N4 is 1.5 to 2 times the measured one.", "r²SCAN": 71.0, "HSE06": 70.7, "PBEsol": 69.2}, {"member": "4H-SiC", "note": "It's at 2b (0.3333, 0.6667, 0.25).", "r²SCAN": 63.3, "HSE06": 65.1, "PBEsol": 65.0}, {"member": "3C-SiC", "r²SCAN": 61.5, "HSE06": 63.3, "PBEsol": 62.8}], "agreement": {"margin": 1.0, "all methods": {"on_each_member's_sign": {"agree": 4, "disagree": 0}, "on_each_pair's_order": {"agree": 4, "disagree": 1, "too_close_to_tell": 1}}, "HSE06 against r²SCAN": {"on_each_member's_sign": {"agree": 4, "disagree": 0}, "on_each_pair's_order": {"agree": 5, "disagree": 0, "too_close_to_tell": 1}, "mean_difference": 0.65, "mean_absolute_difference_as_percent_of_the_mean_size": 1.8, "mean_absolute_difference_in_changes_between_members_as_percent_of_their_mean_size": 30.0}, "PBEsol against r²SCAN": {"on_each_member's_sign": {"agree": 4, "disagree": 0}, "on_each_pair's_order": {"agree": 4, "disagree": 1, "too_close_to_tell": 1}, "mean_difference": -0.45, "mean_absolute_difference_as_percent_of_the_mean_size": 3.0, "mean_absolute_difference_in_changes_between_members_as_percent_of_their_mean_size": 53.8}}}, {"quantity": "the guest's mean stiffness against being moved alone, as a change in per cent from that of the atom that it replaces", "methods_and_checks": ["Each value is from VASP's force constants in that method, our T-matrix for one defect, and phono3py's Boltzmann equation, with our own sum over the three lowest branches. HSE06 and PBEsol take part of their force constants from r²SCAN, so the three aren't independent. Scattering by free carriers is left out, and for dopants that give them the measured added resistivity is typically four times r²SCAN's. For other impurities r²SCAN's is typically off by a factor of 1.6, either way. Both missed our pass mark of 1.5."], "members": [{"member": "ordered SiGe", "r²SCAN": -31.0, "HSE06": -31.0, "PBEsol": -27.0}, {"member": "β-Si3N4", "note": "Our conductivity of pure β-Si3N4 is 1.5 to 2 times the measured one.", "r²SCAN": -51.0, "HSE06": -51.0, "PBEsol": -50.0}, {"member": "4H-SiC", "note": "It's at 2b (0.3333, 0.6667, 0.25).", "r²SCAN": -39.0, "HSE06": -38.0, "PBEsol": -38.0}, {"member": "3C-SiC", "r²SCAN": -40.0, "HSE06": -40.0, "PBEsol": -39.0}], "agreement": {"margin": 2.0, "all methods": {"on_each_member's_sign": {"agree": 4, "disagree": 0}, "on_each_pair's_order": {"agree": 5, "disagree": 0, "too_close_to_tell": 1}}, "HSE06 against r²SCAN": {"on_each_member's_sign": {"agree": 4, "disagree": 0}, "on_each_pair's_order": {"agree": 5, "disagree": 0, "too_close_to_tell": 1}, "mean_difference": 0.25, "mean_absolute_difference_as_percent_of_the_mean_size": 0.6, "mean_absolute_difference_in_changes_between_members_as_percent_of_their_mean_size": 4.9}, "PBEsol against r²SCAN": {"on_each_member's_sign": {"agree": 4, "disagree": 0}, "on_each_pair's_order": {"agree": 5, "disagree": 0, "too_close_to_tell": 1}, "mean_difference": 1.75, "mean_absolute_difference_as_percent_of_the_mean_size": 4.3, "mean_absolute_difference_in_changes_between_members_as_percent_of_their_mean_size": 14.8}}}]}